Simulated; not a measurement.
{"material": "amorphous La₀.₆Mg₀.₄O₁.₃ on GaN", "family": "amorphous insulators on GaN and silicon carbide", "design": {"channel": "GaN", "host": "La", "guest": "Mg", "share": 0.4, "nitrogen": 0}, "what": "one periodic stack of amorphous La₀.₆Mg₀.₄O₁.₃ and GaN(0001), with two interfaces", "formula": "Ga120La28Mg19H18N120O70", "method": "Quenched from the melt with the learned potential PET-MAD, and partly relaxed in r²SCAN with the channel's inner planes held. The barriers use this stack's line-up, HSE06 edges for the channel, and dielectric-dependent PBE0 edges for the vibrating glass. The channel is two mirrored halves, whose backs are capped with hydrogen and face each other across a gap.", "check_against_measurements": {"summary": "Barriers for holes were compared with 18 photoemission values from three groups, mostly of simple oxides on GaN. A change of insulator within one group's values was 0.63 eV off, against 1.03 eV for predicting no change, but among the metal oxides alone it was hardly better than predicting no change. Barriers for electrons failed the same check (1.6 eV off, no better than no change), and oxynitrides, the interface's own dipole and the other properties are unchecked.", "properties": {"barrier for holes": {"bar": "missed, with an error in a change of 0.63 eV, where 0.5 was allowed and predicting no change gives 1.03", "least_change_taken_as_resolved": "0.65 eV"}}, "failed": {"barrier for electrons": "an error in a change of 1.63 eV, against a bar of 0.50 and 1.60 for predicting no change"}}, "known_limit": "Against 12 measured cases on GaN and SiC, ten of this method's conduction edges were within about 0.8 eV, as often high as low. MgO's was about 3 eV too low, and that of an oxide of Al and Ti 1.5 eV too high. So a change in the barrier for electrons between insulators was no better than predicting none.", "caveats": ["By our own rule, a cell is partly crystallised if its cations' strongest Bragg peak is over half a perfect crystal's. Glassy ones have 0.15 to 0.4 of it, and some lie between.", "The hybrid's gaps of these glasses can miss those of real films by about 2 eV either way. Silica's is 9.9 eV against a measured 8.9 (Afanas'ev and Stesmans, 2000), and MgO's barriers on GaN are 2.3 eV for holes and 0.1 for electrons, against a measured 1.2 and 2.8 (Supardan and colleagues, 2019)."], "against_photoemission": "This very pair wasn't compared. In the check's La₂O₃ on GaN, the barrier for holes is 0.97 eV below one group's measured value. This design may miss by another amount.", "quench_ps": 13.8, "partly_crystallised": false, "strongest_bragg_peak_of_the_cations": 0.247, "barriers_ev": {"electrons": 1.85, "holes": 0.314}, "r2scan_gap_at_one_k_point_ev": 2.102, "largest_force_left_ev_angstrom": 0.366, "structure_from_learned_potential": {"lattice_angstrom": [[9.567, 5.524, 0.0], [-9.567, 5.524, 0.0], [0.0, 0.0, 47.311]], "sites_fractional": [["Ga", 0.0087, 0.5117, 0.5929], ["Ga", 0.1669, 0.8388, 0.5928], ["Ga", 0.9928, 0.9998, 0.5934], ["Ga", 0.152, 0.3297, 0.5936], ["Ga", 0.3358, 0.6673, 0.5948], ["Ga", 0.3312, 0.1746, 0.5932], ["Ga", 0.5025, 0.5036, 0.5964], ["Ga", 0.6704, 0.8342, 0.5818], ["Ga", 0.4986, 0.004, 0.5836], ["Ga", 0.6606, 0.3329, 0.5917], ["Ga", 0.8343, 0.6682, 0.5973], ["Ga", 0.826, 0.1619, 0.594], ["N", 0.1758, 0.6761, 0.5791], ["N", 0.3331, 0.007, 0.5789], ["N", 0.1601, 0.166, 0.5797], ["N", 0.3296, 0.4976, 0.5816], ["N", 0.5011, 0.8357, 0.5788], ["N", 0.4981, 0.3393, 0.579], ["N", 0.6672, 0.6655, 0.5797], ["N", 0.8325, 0.0045, 0.5771], ["N", 0.6666, 0.1679, 0.5777], ["N", 0.8334, 0.5025, 0.5809], ["N", 0.9972, 0.834, 0.5802], ["N", 0.9895, 0.3336, 0.5795], ["Ga", 0.1677, 0.6676, 0.5381], ["Ga", 0.3302, 0.0009, 0.537], ["Ga", 0.1658, 0.1669, 0.5385], ["Ga", 0.333, 0.4988, 0.5395], ["Ga", 0.4974, 0.8314, 0.5359], ["Ga", 0.4994, 0.3341, 0.5382], ["Ga", 0.6669, 0.6617, 0.5376], ["Ga", 0.8368, 0.0039, 0.5362], ["Ga", 0.6698, 0.1695, 0.5367], ["Ga", 0.8342, 0.501, 0.5391], ["Ga", 0.9986, 0.8328, 0.5389], ["Ga", 0.9991, 0.3339, 0.5384], ["N", 0.0, 0.5, 0.5246], ["N", 0.1667, 0.8333, 0.5246], ["N", 0.0, 0.0, 0.5246], ["N", 0.1667, 0.3333, 0.5246], ["N", 0.3333, 0.6667, 0.5246], ["N", 0.3333, 0.1667, 0.5246], ["N", 0.5, 0.5, 0.5246], ["N", 0.6667, 0.8333, 0.5246], ["N", 0.5, 0.0, 0.5246], ["N", 0.6667, 0.3333, 0.5246], ["N", 0.8333, 0.6667, 0.5246], ["N", 0.8333, 0.1667, 0.5246], ["Ga", 0.0, 0.5, 0.4832], ["Ga", 0.1667, 0.8333, 0.4832], ["Ga", 0.0, 0.0, 0.4832], ["Ga", 0.1667, 0.3333, 0.4832], ["Ga", 0.3333, 0.6667, 0.4832], ["Ga", 0.3333, 0.1667, 0.4832], ["Ga", 0.5, 0.5, 0.4832], ["Ga", 0.6667, 0.8333, 0.4832], ["Ga", 0.5, 0.0, 0.4832], ["Ga", 0.6667, 0.3333, 0.4832], ["Ga", 0.8333, 0.6667, 0.4832], ["Ga", 0.8333, 0.1667, 0.4832], ["N", 0.1667, 0.6667, 0.4697], ["N", 0.3333, 1.0, 0.4697], ["N", 0.1667, 0.1667, 0.4697], ["N", 0.3333, 0.5, 0.4697], ["N", 0.5, 0.8333, 0.4697], ["N", 0.5, 0.3333, 0.4697], ["N", 0.6667, 0.6667, 0.4697], ["N", 0.8333, 1.0, 0.4697], ["N", 0.6667, 0.1667, 0.4697], ["N", 0.8333, 0.5, 0.4697], ["N", 0.0, 0.8333, 0.4697], ["N", 1.0, 0.3333, 0.4697], ["Ga", 0.1667, 0.6667, 0.4284], ["Ga", 0.3333, 1.0, 0.4284], ["Ga", 0.1667, 0.1667, 0.4284], ["Ga", 0.3333, 0.5, 0.4284], ["Ga", 0.5, 0.8333, 0.4284], ["Ga", 0.5, 0.3333, 0.4284], ["Ga", 0.6667, 0.6667, 0.4284], ["Ga", 0.8333, 1.0, 0.4284], ["Ga", 0.6667, 0.1667, 0.4284], ["Ga", 0.8333, 0.5, 0.4284], ["Ga", 0.0, 0.8333, 0.4284], ["Ga", 1.0, 0.3333, 0.4284], ["N", 0.0, 0.5, 0.4148], ["N", 0.1667, 0.8333, 0.4148], ["N", 0.0, 0.0, 0.4148], ["N", 0.1667, 0.3333, 0.4148], ["N", 0.3333, 0.6667, 0.4148], ["N", 0.3333, 0.1667, 0.4148], ["N", 0.5, 0.5, 0.4148], ["N", 0.6667, 0.8333, 0.4148], ["N", 0.5, 0.0, 0.4148], ["N", 0.6667, 0.3333, 0.4148], ["N", 0.8333, 0.6667, 0.4148], ["N", 0.8333, 0.1667, 0.4148], ["Ga", 0.0, 0.5, 0.3735], ["Ga", 0.1667, 0.8333, 0.3735], ["Ga", 0.0, 0.0, 0.3735], ["Ga", 0.1667, 0.3333, 0.3735], ["Ga", 0.3333, 0.6667, 0.3735], ["Ga", 0.3333, 0.1667, 0.3735], ["Ga", 0.5, 0.5, 0.3735], ["Ga", 0.6667, 0.8333, 0.3735], ["Ga", 0.5, 0.0, 0.3735], ["Ga", 0.6667, 0.3333, 0.3735], ["Ga", 0.8333, 0.6667, 0.3735], ["Ga", 0.8333, 0.1667, 0.3735], ["N", 0.1667, 0.6667, 0.3599], ["N", 0.3333, 1.0, 0.3599], ["N", 0.1667, 0.1667, 0.3599], ["N", 0.3333, 0.5, 0.3599], ["N", 0.5, 0.8333, 0.3599], ["N", 0.5, 0.3333, 0.3599], ["N", 0.6667, 0.6667, 0.3599], ["N", 0.8333, 1.0, 0.3599], ["N", 0.6667, 0.1667, 0.3599], ["N", 0.8333, 0.5, 0.3599], ["N", 0.0, 0.8333, 0.3599], ["N", 1.0, 0.3333, 0.3599], ["H", 0.3333, 1.0, 0.3384], ["H", 0.1667, 0.1667, 0.3384], ["H", 0.3333, 0.5, 0.3384], ["H", 0.5, 0.8333, 0.3384], ["H", 0.6667, 0.6667, 0.3384], ["H", 0.6667, 0.1667, 0.3384], ["H", 0.8333, 0.5, 0.3384], ["H", 0.0, 0.8333, 0.3384], ["H", 1.0, 0.3333, 0.3384], ["Ga", 0.9974, 0.4922, 0.0005], ["Ga", 0.1607, 0.8226, 0.9987], ["Ga", 0.0004, 0.9947, 0.9996], ["Ga", 0.163, 0.3275, 0.9986], ["Ga", 0.3307, 0.662, 0.003], ["Ga", 0.3293, 0.1571, 0.9991], ["Ga", 0.5028, 0.4918, 0.0005], ["Ga", 0.6654, 0.8264, 0.9971], ["Ga", 0.4991, 0.9952, 0.0085], ["Ga", 0.6661, 0.3241, 0.0011], ["Ga", 0.8292, 0.661, 0.0007], ["Ga", 0.8311, 0.153, 0.0], ["N", 0.1625, 0.6605, 0.0141], ["N", 0.3284, 0.9906, 0.0133], ["N", 0.1665, 0.1628, 0.0127], ["N", 0.3332, 0.4931, 0.0132], ["N", 0.502, 0.8293, 0.0139], ["N", 0.497, 0.3224, 0.0136], ["N", 0.6632, 0.6622, 0.0134], ["N", 0.8309, 0.9874, 0.0137], ["N", 0.6679, 0.16, 0.0146], ["N", 0.8309, 0.494, 0.0139], ["N", 0.999, 0.8274, 0.0134], ["N", 0.9964, 0.3246, 0.0131], ["Ga", 0.1654, 0.6662, 0.0552], ["Ga", 0.3304, 0.999, 0.0557], ["Ga", 0.1663, 0.1665, 0.0544], ["Ga", 0.3331, 0.4978, 0.0548], ["Ga", 0.5014, 0.8311, 0.056], ["Ga", 0.4995, 0.332, 0.0549], ["Ga", 0.6665, 0.6667, 0.0547], ["Ga", 0.833, 0.9978, 0.0546], ["Ga", 0.6692, 0.1682, 0.0562], ["Ga", 0.8336, 0.4999, 0.0551], ["Ga", 0.9997, 0.8328, 0.0547], ["Ga", 0.0001, 0.3324, 0.0547], ["N", 0.0, 0.5, 0.0684], ["N", 0.1667, 0.8333, 0.0684], ["N", 0.0, 0.0, 0.0684], ["N", 0.1667, 0.3333, 0.0684], ["N", 0.3333, 0.6667, 0.0684], ["N", 0.3333, 0.1667, 0.0684], ["N", 0.5, 0.5, 0.0684], ["N", 0.6667, 0.8333, 0.0684], ["N", 0.5, 0.0, 0.0684], ["N", 0.6667, 0.3333, 0.0684], ["N", 0.8333, 0.6667, 0.0684], ["N", 0.8333, 0.1667, 0.0684], ["Ga", 0.0, 0.5, 0.1098], ["Ga", 0.1667, 0.8333, 0.1098], ["Ga", 0.0, 0.0, 0.1098], ["Ga", 0.1667, 0.3333, 0.1098], ["Ga", 0.3333, 0.6667, 0.1098], ["Ga", 0.3333, 0.1667, 0.1098], ["Ga", 0.5, 0.5, 0.1098], ["Ga", 0.6667, 0.8333, 0.1098], ["Ga", 0.5, 0.0, 0.1098], ["Ga", 0.6667, 0.3333, 0.1098], ["Ga", 0.8333, 0.6667, 0.1098], ["Ga", 0.8333, 0.1667, 0.1098], ["N", 0.1667, 0.6667, 0.1233], ["N", 0.3333, 1.0, 0.1233], ["N", 0.1667, 0.1667, 0.1233], ["N", 0.3333, 0.5, 0.1233], ["N", 0.5, 0.8333, 0.1233], ["N", 0.5, 0.3333, 0.1233], ["N", 0.6667, 0.6667, 0.1233], ["N", 0.8333, 1.0, 0.1233], ["N", 0.6667, 0.1667, 0.1233], ["N", 0.8333, 0.5, 0.1233], ["N", 0.0, 0.8333, 0.1233], ["N", 1.0, 0.3333, 0.1233], ["Ga", 0.1667, 0.6667, 0.1647], ["Ga", 0.3333, 1.0, 0.1647], ["Ga", 0.1667, 0.1667, 0.1647], ["Ga", 0.3333, 0.5, 0.1647], ["Ga", 0.5, 0.8333, 0.1647], ["Ga", 0.5, 0.3333, 0.1647], ["Ga", 0.6667, 0.6667, 0.1647], ["Ga", 0.8333, 1.0, 0.1647], ["Ga", 0.6667, 0.1667, 0.1647], ["Ga", 0.8333, 0.5, 0.1647], ["Ga", 0.0, 0.8333, 0.1647], ["Ga", 1.0, 0.3333, 0.1647], ["N", 0.0, 0.5, 0.1782], ["N", 0.1667, 0.8333, 0.1782], ["N", 0.0, 0.0, 0.1782], ["N", 0.1667, 0.3333, 0.1782], ["N", 0.3333, 0.6667, 0.1782], ["N", 0.3333, 0.1667, 0.1782], ["N", 0.5, 0.5, 0.1782], ["N", 0.6667, 0.8333, 0.1782], ["N", 0.5, 0.0, 0.1782], ["N", 0.6667, 0.3333, 0.1782], ["N", 0.8333, 0.6667, 0.1782], ["N", 0.8333, 0.1667, 0.1782], ["Ga", 0.0, 0.5, 0.2196], ["Ga", 0.1667, 0.8333, 0.2196], ["Ga", 0.0, 0.0, 0.2196], ["Ga", 0.1667, 0.3333, 0.2196], ["Ga", 0.3333, 0.6667, 0.2196], ["Ga", 0.3333, 0.1667, 0.2196], ["Ga", 0.5, 0.5, 0.2196], ["Ga", 0.6667, 0.8333, 0.2196], ["Ga", 0.5, 0.0, 0.2196], ["Ga", 0.6667, 0.3333, 0.2196], ["Ga", 0.8333, 0.6667, 0.2196], ["Ga", 0.8333, 0.1667, 0.2196], ["N", 0.1667, 0.6667, 0.2331], ["N", 0.3333, 1.0, 0.2331], ["N", 0.1667, 0.1667, 0.2331], ["N", 0.3333, 0.5, 0.2331], ["N", 0.5, 0.8333, 0.2331], ["N", 0.5, 0.3333, 0.2331], ["N", 0.6667, 0.6667, 0.2331], ["N", 0.8333, 1.0, 0.2331], ["N", 0.6667, 0.1667, 0.2331], ["N", 0.8333, 0.5, 0.2331], ["N", 0.0, 0.8333, 0.2331], ["N", 1.0, 0.3333, 0.2331], ["H", 0.3333, 1.0, 0.2547], ["H", 0.1667, 0.1667, 0.2547], ["H", 0.3333, 0.5, 0.2547], ["H", 0.5, 0.8333, 0.2547], ["H", 0.6667, 0.6667, 0.2547], ["H", 0.6667, 0.1667, 0.2547], ["H", 0.8333, 0.5, 0.2547], ["H", 0.0, 0.8333, 0.2547], ["H", 1.0, 0.3333, 0.2547], ["O", 0.1315, 0.875, 0.8407], ["O", 0.6275, 0.2893, 0.853], ["La", 0.4135, 0.9054, 0.7207], ["O", 0.9415, 0.1061, 0.9086], ["Mg", 0.6481, 0.2905, 0.8941], ["O", 0.5485, 0.8276, 0.7457], ["O", 0.9024, 0.2626, 0.6892], ["La", 0.3778, 0.5525, 0.7579], ["O", 0.0038, 0.9639, 0.7339], ["O", 0.3061, 0.7004, 0.8442], ["Mg", 0.8197, 0.4896, 0.9497], ["O", 0.8339, 0.1133, 0.7673], ["O", 0.0656, 0.443, 0.8943], ["O", 0.3813, 0.354, 0.7681], ["La", 0.1702, 0.1795, 0.9255], ["O", 0.6202, 0.727, 0.8737], ["O", 0.664, 0.901, 0.824], ["Mg", 0.6309, 0.1397, 0.8315], ["O", 0.3798, 0.8682, 0.9203], ["La", 0.7606, 0.8237, 0.7382], ["La", 0.2333, 0.1463, 0.7179], ["O", 0.2171, 0.02, 0.9015], ["O", 0.1513, 0.8187, 0.9593], ["Mg", 0.4832, 0.7911, 0.9387], ["La", 0.295, 0.8727, 0.8716], ["O", 0.2375, 0.3011, 0.8823], ["La", 0.4699, 0.1507, 0.6626], ["O", 0.336, 0.6652, 0.9647], ["O", 0.2444, 0.9491, 0.6908], ["La", 0.3079, 0.3617, 0.656], ["O", 0.4185, 0.6088, 0.9166], ["O", 0.8227, 0.6537, 0.9617], ["O", 0.8641, 0.4126, 0.741], ["O", 0.1458, 0.29, 0.7327], ["La", 0.4694, 0.1929, 0.7756], ["O", 0.701, 0.3997, 0.7921], ["O", 0.1717, 0.3435, 0.9593], ["La", 0.0639, 0.4314, 0.722], ["O", 0.956, 0.6714, 0.6865], ["O", 0.9701, 0.6926, 0.7696], ["La", 0.8506, 0.3575, 0.651], ["O", 0.2698, 0.9779, 0.7524], ["O", 0.3322, 0.1936, 0.6313], ["O", 0.9866, 0.4889, 0.9614], ["La", 0.8898, 0.2742, 0.9284], ["O", 0.708, 0.6009, 0.731], ["La", 0.7073, 0.9727, 0.8727], ["O", 0.1076, 0.3122, 0.6315], ["O", 0.1104, 0.1325, 0.6769], ["Mg", 0.2503, 0.2762, 0.8009], ["O", 0.4941, 0.9316, 0.6734], ["Mg", 0.3506, 0.5059, 0.9517], ["Mg", 0.6687, 0.4467, 0.8305], ["La", 0.6289, 0.8623, 0.6511], ["O", 0.0073, 0.9904, 0.9607], ["O", 0.8524, 0.8189, 0.916], ["O", 0.336, 0.1394, 0.9599], ["Mg", 0.2962, 0.9739, 0.9363], ["Mg", 0.4687, 0.8495, 0.8192], ["O", 0.1874, 0.8701, 0.6308], ["La", 0.3739, 0.5493, 0.867], ["O", 0.5002, 0.4729, 0.9611], ["O", 0.6691, 0.3146, 0.9624], ["O", 0.8156, 0.6358, 0.8458], ["La", 0.9766, 0.8737, 0.8733], ["O", 0.1515, 0.4965, 0.7715], ["O", 0.519, 0.5212, 0.6351], ["O", 0.418, 0.3006, 0.6889], ["O", 0.815, 0.113, 0.9627], ["La", 0.0797, 0.9136, 0.7953], ["O", 0.7917, 0.1262, 0.6326], ["La", 0.0319, 0.2683, 0.8569], ["Mg", 0.8579, 0.0308, 0.8076], ["Mg", 0.7883, 0.5277, 0.7589], ["O", 0.9269, 0.0158, 0.8482], ["O", 0.8001, 0.466, 0.9094], ["O", 0.0749, 0.7228, 0.8971], ["Mg", 0.5027, 0.3052, 0.9475], ["O", 0.0212, 0.4725, 0.8288], ["La", 0.2203, 0.7239, 0.6596], ["O", 0.5871, 0.1191, 0.7369], ["La", 0.0243, 0.8914, 0.6608], ["O", 0.6861, 0.3335, 0.6842], ["La", 0.7053, 0.562, 0.6787], ["O", 0.6522, 0.8183, 0.9574], ["O", 0.7251, 0.7992, 0.6839], ["La", 0.6611, 0.7016, 0.8208], ["O", 0.6374, 0.2876, 0.6288], ["Mg", 0.0065, 0.1296, 0.7551], ["O", 0.2193, 0.3903, 0.828], ["O", 0.3857, 0.7046, 0.6323], ["La", 0.9422, 0.5403, 0.867], ["La", 0.3804, 0.232, 0.8605], ["O", 0.9333, 0.9846, 0.6301], ["O", 0.7158, 0.1605, 0.8979], ["La", 0.0679, 0.7705, 0.7284], ["Mg", 0.97, 0.1528, 0.6546], ["O", 0.8262, 0.1866, 0.8274], ["Mg", 0.838, 0.9666, 0.9418], ["O", 0.4967, 0.3209, 0.907], ["O", 0.2269, 0.6661, 0.71], ["Mg", 0.6348, 0.0149, 0.7663], ["O", 0.5128, 0.9812, 0.8548], ["O", 0.829, 0.8446, 0.788], ["O", 0.3255, 0.1552, 0.8136], ["O", 0.5275, 0.0334, 0.7969], ["La", 0.6473, 0.6136, 0.9167], ["La", 0.1647, 0.631, 0.9294], ["Mg", 0.9812, 0.8144, 0.9447], ["O", 0.4292, 0.6588, 0.7993], ["O", 0.8328, 0.6737, 0.6354], ["O", 0.0469, 0.5463, 0.631], ["Mg", 0.2148, 0.557, 0.8128], ["La", 0.9014, 0.3528, 0.7901], ["O", 0.0647, 0.1206, 0.7929], ["Mg", 0.743, 0.259, 0.7153], ["O", 0.5022, 0.4595, 0.8416]]}, "structure_after_r2scan": {"lattice_angstrom": [[9.567, 5.524, 0.0], [-9.567, 5.524, 0.0], [0.0, 0.0, 47.311]], "sites_fractional": [["Ga", 0.011, 0.5119, 0.5939], ["Ga", 0.1662, 0.8389, 0.5937], ["Ga", 0.992, 0.9979, 0.5944], ["Ga", 0.1536, 0.3287, 0.5938], ["Ga", 0.339, 0.6697, 0.5945], ["Ga", 0.331, 0.1738, 0.5944], ["Ga", 0.5005, 0.5018, 0.5976], ["Ga", 0.6718, 0.8347, 0.5831], ["Ga", 0.5004, 0.0053, 0.5849], ["Ga", 0.6594, 0.3302, 0.5922], ["Ga", 0.8338, 0.6645, 0.5985], ["Ga", 0.8278, 0.1633, 0.5938], ["N", 0.1764, 0.6767, 0.5795], ["N", 0.3337, 0.0067, 0.5794], ["N", 0.1601, 0.1641, 0.58], ["N", 0.3302, 0.4981, 0.5816], ["N", 0.5031, 0.8373, 0.5781], ["N", 0.4977, 0.3387, 0.5795], ["N", 0.667, 0.6646, 0.5806], ["N", 0.8337, 0.0049, 0.5773], ["N", 0.6681, 0.1681, 0.5774], ["N", 0.8338, 0.5002, 0.5813], ["N", 0.9954, 0.8318, 0.5806], ["N", 0.9921, 0.3348, 0.5796], ["Ga", 0.1676, 0.6678, 0.5386], ["Ga", 0.3306, 0.001, 0.5377], ["Ga", 0.1656, 0.1664, 0.539], ["Ga", 0.333, 0.4987, 0.5397], ["Ga", 0.4981, 0.8321, 0.5363], ["Ga", 0.4992, 0.3341, 0.5388], ["Ga", 0.6669, 0.6617, 0.5383], ["Ga", 0.8366, 0.0037, 0.5367], ["Ga", 0.6695, 0.1691, 0.5368], ["Ga", 0.8342, 0.5007, 0.5396], ["Ga", 0.9982, 0.8325, 0.5394], ["Ga", 0.9993, 0.3342, 0.5387], ["N", 0.0, 0.5, 0.5246], ["N", 0.1667, 0.8333, 0.5246], ["N", 0.0, 0.0, 0.5246], ["N", 0.1667, 0.3333, 0.5246], ["N", 0.3333, 0.6667, 0.5246], ["N", 0.3333, 0.1667, 0.5246], ["N", 0.5, 0.5, 0.5246], ["N", 0.6667, 0.8333, 0.5246], ["N", 0.5, 0.0, 0.5246], ["N", 0.6667, 0.3333, 0.5246], ["N", 0.8333, 0.6667, 0.5246], ["N", 0.8333, 0.1667, 0.5246], ["Ga", 0.0, 0.5, 0.4832], ["Ga", 0.1667, 0.8333, 0.4832], ["Ga", 0.0, 0.0, 0.4832], ["Ga", 0.1667, 0.3333, 0.4832], ["Ga", 0.3333, 0.6667, 0.4832], ["Ga", 0.3333, 0.1667, 0.4832], ["Ga", 0.5, 0.5, 0.4832], ["Ga", 0.6667, 0.8333, 0.4832], ["Ga", 0.5, 0.0, 0.4832], ["Ga", 0.6667, 0.3333, 0.4832], ["Ga", 0.8333, 0.6667, 0.4832], ["Ga", 0.8333, 0.1667, 0.4832], ["N", 0.1667, 0.6667, 0.4697], ["N", 0.3333, 1.0, 0.4697], ["N", 0.1667, 0.1667, 0.4697], ["N", 0.3333, 0.5, 0.4697], ["N", 0.5, 0.8333, 0.4697], ["N", 0.5, 0.3333, 0.4697], ["N", 0.6667, 0.6667, 0.4697], ["N", 0.8333, 1.0, 0.4697], ["N", 0.6667, 0.1667, 0.4697], ["N", 0.8333, 0.5, 0.4697], ["N", 0.0, 0.8333, 0.4697], ["N", 1.0, 0.3333, 0.4697], ["Ga", 0.1667, 0.6667, 0.4284], ["Ga", 0.3333, 1.0, 0.4284], ["Ga", 0.1667, 0.1667, 0.4284], ["Ga", 0.3333, 0.5, 0.4284], ["Ga", 0.5, 0.8333, 0.4284], ["Ga", 0.5, 0.3333, 0.4284], ["Ga", 0.6667, 0.6667, 0.4284], ["Ga", 0.8333, 1.0, 0.4284], ["Ga", 0.6667, 0.1667, 0.4284], ["Ga", 0.8333, 0.5, 0.4284], ["Ga", 0.0, 0.8333, 0.4284], ["Ga", 1.0, 0.3333, 0.4284], ["N", 0.0, 0.5, 0.4148], ["N", 0.1667, 0.8333, 0.4148], ["N", 0.0, 0.0, 0.4148], ["N", 0.1667, 0.3333, 0.4148], ["N", 0.3333, 0.6667, 0.4148], ["N", 0.3333, 0.1667, 0.4148], ["N", 0.5, 0.5, 0.4148], ["N", 0.6667, 0.8333, 0.4148], ["N", 0.5, 0.0, 0.4148], ["N", 0.6667, 0.3333, 0.4148], ["N", 0.8333, 0.6667, 0.4148], ["N", 0.8333, 0.1667, 0.4148], ["Ga", 0.0, 0.5, 0.3735], ["Ga", 0.1667, 0.8333, 0.3735], ["Ga", 0.0, 0.0, 0.3735], ["Ga", 0.1667, 0.3333, 0.3735], ["Ga", 0.3333, 0.6667, 0.3735], ["Ga", 0.3333, 0.1667, 0.3735], ["Ga", 0.5, 0.5, 0.3735], ["Ga", 0.6667, 0.8333, 0.3735], ["Ga", 0.5, 0.0, 0.3735], ["Ga", 0.6667, 0.3333, 0.3735], ["Ga", 0.8333, 0.6667, 0.3735], ["Ga", 0.8333, 0.1667, 0.3735], ["N", 0.1667, 0.6667, 0.3599], ["N", 0.3333, 1.0, 0.3599], ["N", 0.1667, 0.1667, 0.3599], ["N", 0.3333, 0.5, 0.3599], ["N", 0.5, 0.8333, 0.3599], ["N", 0.5, 0.3333, 0.3599], ["N", 0.6667, 0.6667, 0.3599], ["N", 0.8333, 1.0, 0.3599], ["N", 0.6667, 0.1667, 0.3599], ["N", 0.8333, 0.5, 0.3599], ["N", 0.0, 0.8333, 0.3599], ["N", 1.0, 0.3333, 0.3599], ["H", 0.3333, 1.0, 0.3384], ["H", 0.1667, 0.1667, 0.3384], ["H", 0.3333, 0.5, 0.3384], ["H", 0.5, 0.8333, 0.3384], ["H", 0.6667, 0.6667, 0.3384], ["H", 0.6667, 0.1667, 0.3384], ["H", 0.8333, 0.5, 0.3384], ["H", 0.0, 0.8333, 0.3384], ["H", 1.0, 0.3333, 0.3384], ["Ga", 0.9995, 0.4958, 0.0001], ["Ga", 0.165, 0.8275, 0.9989], ["Ga", 0.0049, 0.996, 0.9985], ["Ga", 0.1669, 0.333, 0.9987], ["Ga", 0.3343, 0.665, 0.0027], ["Ga", 0.3356, 0.1617, 0.9987], ["Ga", 0.5058, 0.4934, 0.0003], ["Ga", 0.6684, 0.8307, 0.9974], ["Ga", 0.5023, 0.998, 0.0078], ["Ga", 0.6711, 0.3286, 0.0004], ["Ga", 0.8342, 0.6661, 0.0], ["Ga", 0.8354, 0.157, 0.9995], ["N", 0.1657, 0.6632, 0.0139], ["N", 0.3326, 0.9949, 0.0136], ["N", 0.1705, 0.1663, 0.0121], ["N", 0.3366, 0.4964, 0.0135], ["N", 0.5041, 0.832, 0.0144], ["N", 0.5021, 0.3252, 0.0138], ["N", 0.6665, 0.6651, 0.0132], ["N", 0.8362, 0.992, 0.0134], ["N", 0.6713, 0.1629, 0.0142], ["N", 0.8341, 0.4977, 0.014], ["N", 0.003, 0.8312, 0.0138], ["N", 0.9996, 0.3288, 0.0132], ["Ga", 0.1656, 0.6663, 0.0548], ["Ga", 0.331, 0.9995, 0.0554], ["Ga", 0.1667, 0.1667, 0.0538], ["Ga", 0.3335, 0.4983, 0.0546], ["Ga", 0.5014, 0.8317, 0.0558], ["Ga", 0.5001, 0.3323, 0.0547], ["Ga", 0.6668, 0.6669, 0.0542], ["Ga", 0.8339, 0.9983, 0.0542], ["Ga", 0.6695, 0.1685, 0.0557], ["Ga", 0.8338, 0.5005, 0.0547], ["Ga", 0.9999, 0.8333, 0.0545], ["Ga", 0.0004, 0.333, 0.0544], ["N", 0.0, 0.5, 0.0684], ["N", 0.1667, 0.8333, 0.0684], ["N", 0.0, 0.0, 0.0684], ["N", 0.1667, 0.3333, 0.0684], ["N", 0.3333, 0.6667, 0.0684], ["N", 0.3333, 0.1667, 0.0684], ["N", 0.5, 0.5, 0.0684], ["N", 0.6667, 0.8333, 0.0684], ["N", 0.5, 0.0, 0.0684], ["N", 0.6667, 0.3333, 0.0684], ["N", 0.8333, 0.6667, 0.0684], ["N", 0.8333, 0.1667, 0.0684], ["Ga", 0.0, 0.5, 0.1098], ["Ga", 0.1667, 0.8333, 0.1098], ["Ga", 0.0, 0.0, 0.1098], ["Ga", 0.1667, 0.3333, 0.1098], ["Ga", 0.3333, 0.6667, 0.1098], ["Ga", 0.3333, 0.1667, 0.1098], ["Ga", 0.5, 0.5, 0.1098], ["Ga", 0.6667, 0.8333, 0.1098], ["Ga", 0.5, 0.0, 0.1098], ["Ga", 0.6667, 0.3333, 0.1098], ["Ga", 0.8333, 0.6667, 0.1098], ["Ga", 0.8333, 0.1667, 0.1098], ["N", 0.1667, 0.6667, 0.1233], ["N", 0.3333, 1.0, 0.1233], ["N", 0.1667, 0.1667, 0.1233], ["N", 0.3333, 0.5, 0.1233], ["N", 0.5, 0.8333, 0.1233], ["N", 0.5, 0.3333, 0.1233], ["N", 0.6667, 0.6667, 0.1233], ["N", 0.8333, 1.0, 0.1233], ["N", 0.6667, 0.1667, 0.1233], ["N", 0.8333, 0.5, 0.1233], ["N", 0.0, 0.8333, 0.1233], ["N", 1.0, 0.3333, 0.1233], ["Ga", 0.1667, 0.6667, 0.1647], ["Ga", 0.3333, 1.0, 0.1647], ["Ga", 0.1667, 0.1667, 0.1647], ["Ga", 0.3333, 0.5, 0.1647], ["Ga", 0.5, 0.8333, 0.1647], ["Ga", 0.5, 0.3333, 0.1647], ["Ga", 0.6667, 0.6667, 0.1647], ["Ga", 0.8333, 1.0, 0.1647], ["Ga", 0.6667, 0.1667, 0.1647], ["Ga", 0.8333, 0.5, 0.1647], ["Ga", 0.0, 0.8333, 0.1647], ["Ga", 1.0, 0.3333, 0.1647], ["N", 0.0, 0.5, 0.1782], ["N", 0.1667, 0.8333, 0.1782], ["N", 0.0, 0.0, 0.1782], ["N", 0.1667, 0.3333, 0.1782], ["N", 0.3333, 0.6667, 0.1782], ["N", 0.3333, 0.1667, 0.1782], ["N", 0.5, 0.5, 0.1782], ["N", 0.6667, 0.8333, 0.1782], ["N", 0.5, 0.0, 0.1782], ["N", 0.6667, 0.3333, 0.1782], ["N", 0.8333, 0.6667, 0.1782], ["N", 0.8333, 0.1667, 0.1782], ["Ga", 0.0, 0.5, 0.2196], ["Ga", 0.1667, 0.8333, 0.2196], ["Ga", 0.0, 0.0, 0.2196], ["Ga", 0.1667, 0.3333, 0.2196], ["Ga", 0.3333, 0.6667, 0.2196], ["Ga", 0.3333, 0.1667, 0.2196], ["Ga", 0.5, 0.5, 0.2196], ["Ga", 0.6667, 0.8333, 0.2196], ["Ga", 0.5, 0.0, 0.2196], ["Ga", 0.6667, 0.3333, 0.2196], ["Ga", 0.8333, 0.6667, 0.2196], ["Ga", 0.8333, 0.1667, 0.2196], ["N", 0.1667, 0.6667, 0.2331], ["N", 0.3333, 1.0, 0.2331], ["N", 0.1667, 0.1667, 0.2331], ["N", 0.3333, 0.5, 0.2331], ["N", 0.5, 0.8333, 0.2331], ["N", 0.5, 0.3333, 0.2331], ["N", 0.6667, 0.6667, 0.2331], ["N", 0.8333, 1.0, 0.2331], ["N", 0.6667, 0.1667, 0.2331], ["N", 0.8333, 0.5, 0.2331], ["N", 0.0, 0.8333, 0.2331], ["N", 1.0, 0.3333, 0.2331], ["H", 0.3333, 1.0, 0.2547], ["H", 0.1667, 0.1667, 0.2547], ["H", 0.3333, 0.5, 0.2547], ["H", 0.5, 0.8333, 0.2547], ["H", 0.6667, 0.6667, 0.2547], ["H", 0.6667, 0.1667, 0.2547], ["H", 0.8333, 0.5, 0.2547], ["H", 0.0, 0.8333, 0.2547], ["H", 1.0, 0.3333, 0.2547], ["O", 0.0909, 0.8459, 0.844], ["O", 0.6255, 0.2917, 0.85], ["La", 0.4103, 0.8977, 0.7239], ["O", 0.9601, 0.115, 0.9114], ["Mg", 0.6759, 0.3098, 0.8896], ["O", 0.5789, 0.862, 0.7433], ["O", 0.8972, 0.2619, 0.6885], ["La", 0.3915, 0.5339, 0.7565], ["O", 0.0085, 0.9887, 0.7406], ["O", 0.3064, 0.7151, 0.8408], ["Mg", 0.8239, 0.4996, 0.9477], ["O", 0.8529, 0.1714, 0.7605], ["O", 0.0961, 0.4836, 0.8921], ["O", 0.3739, 0.3435, 0.7739], ["La", 0.1864, 0.196, 0.9275], ["O", 0.5931, 0.7249, 0.8701], ["O", 0.6571, 0.9156, 0.8273], ["Mg", 0.6383, 0.1429, 0.8306], ["O", 0.3952, 0.875, 0.9187], ["La", 0.7723, 0.8245, 0.7393], ["La", 0.2201, 0.1234, 0.7194], ["O", 0.2474, 0.0466, 0.9011], ["O", 0.1661, 0.8312, 0.9602], ["Mg", 0.4918, 0.7878, 0.9376], ["La", 0.2918, 0.872, 0.8707], ["O", 0.224, 0.2888, 0.8812], ["La", 0.4674, 0.1514, 0.6644], ["O", 0.3454, 0.6708, 0.9645], ["O", 0.2251, 0.9256, 0.693], ["La", 0.2972, 0.3538, 0.6587], ["O", 0.4273, 0.6078, 0.9155], ["O", 0.8376, 0.6644, 0.9618], ["O", 0.8631, 0.4432, 0.7378], ["O", 0.17, 0.304, 0.7347], ["La", 0.4529, 0.1793, 0.7784], ["O", 0.6817, 0.4018, 0.7902], ["O", 0.1764, 0.3555, 0.9594], ["La", 0.061, 0.4187, 0.7229], ["O", 0.9142, 0.6916, 0.6962], ["O", 0.9162, 0.7017, 0.7659], ["La", 0.8457, 0.3596, 0.6514], ["O", 0.2528, 0.9565, 0.7557], ["O", 0.329, 0.193, 0.6324], ["O", 0.9896, 0.4948, 0.9611], ["La", 0.9113, 0.2894, 0.9281], ["O", 0.631, 0.5794, 0.7342], ["La", 0.6857, 0.9661, 0.8754], ["O", 0.1069, 0.3041, 0.6312], ["O", 0.0996, 0.1222, 0.6781], ["Mg", 0.2466, 0.2773, 0.8068], ["O", 0.4851, 0.9346, 0.6746], ["Mg", 0.3621, 0.5137, 0.9509], ["Mg", 0.6499, 0.4461, 0.8292], ["La", 0.6325, 0.8782, 0.6525], ["O", 0.0158, 0.9894, 0.9597], ["O", 0.8427, 0.823, 0.9132], ["O", 0.3504, 0.1467, 0.9597], ["Mg", 0.3087, 0.9807, 0.9357], ["Mg", 0.4663, 0.8537, 0.8159], ["O", 0.1811, 0.8696, 0.6315], ["La", 0.3451, 0.5404, 0.8672], ["O", 0.4974, 0.4658, 0.9618], ["O", 0.6802, 0.3222, 0.9617], ["O", 0.7732, 0.6187, 0.8515], ["La", 0.0083, 0.9381, 0.8783], ["O", 0.142, 0.5285, 0.7684], ["O", 0.509, 0.5134, 0.6362], ["O", 0.4114, 0.2962, 0.6903], ["O", 0.8311, 0.1288, 0.962], ["La", 0.0626, 0.9202, 0.7957], ["O", 0.7934, 0.1289, 0.6322], ["La", 0.011, 0.283, 0.8569], ["Mg", 0.8533, 0.0406, 0.8115], ["Mg", 0.7475, 0.5213, 0.756], ["O", 0.9075, 0.028, 0.8519], ["O", 0.8157, 0.4853, 0.9071], ["O", 0.0763, 0.7599, 0.9051], ["Mg", 0.5162, 0.3134, 0.946], ["O", 0.0152, 0.5044, 0.8274], ["La", 0.2353, 0.7332, 0.6596], ["O", 0.5718, 0.1267, 0.7353], ["La", 0.0098, 0.8768, 0.6632], ["O", 0.6842, 0.3409, 0.6842], ["La", 0.6786, 0.5561, 0.6809], ["O", 0.6588, 0.8392, 0.9589], ["O", 0.7208, 0.7992, 0.683], ["La", 0.6488, 0.7096, 0.8219], ["O", 0.6283, 0.27, 0.6284], ["Mg", 0.0167, 0.1537, 0.7588], ["O", 0.2003, 0.4032, 0.8268], ["O", 0.3988, 0.7192, 0.6311], ["La", 0.9618, 0.5957, 0.865], ["La", 0.3859, 0.2281, 0.863], ["O", 0.9235, 0.974, 0.6305], ["O", 0.7736, 0.2047, 0.8895], ["La", 0.0635, 0.7297, 0.7326], ["Mg", 0.9664, 0.1478, 0.6543], ["O", 0.8327, 0.2051, 0.8225], ["Mg", 0.8449, 0.9701, 0.942], ["O", 0.5217, 0.3352, 0.9056], ["O", 0.226, 0.6467, 0.7057], ["Mg", 0.6554, 0.044, 0.7632], ["O", 0.5072, 0.0034, 0.8567], ["O", 0.8203, 0.868, 0.79], ["O", 0.302, 0.1327, 0.8167], ["O", 0.5387, 0.0388, 0.7953], ["La", 0.6555, 0.6048, 0.9024], ["La", 0.1719, 0.6462, 0.9304], ["Mg", 0.9892, 0.8117, 0.9406], ["O", 0.4318, 0.6664, 0.7957], ["O", 0.8312, 0.6532, 0.6367], ["O", 0.0503, 0.5446, 0.632], ["Mg", 0.212, 0.5723, 0.8095], ["La", 0.8968, 0.3823, 0.7888], ["O", 0.0568, 0.1297, 0.7972], ["Mg", 0.7413, 0.2686, 0.7163], ["O", 0.4787, 0.451, 0.8418]]}, "definitions": "The barrier for holes is the channel's valence edge less the insulator's, and that for electrons is the insulator's conduction edge less the channel's. By our own rule, the glass's valence edge passes over one filled level for every 20 anions, which in oxides usually puts it 0.2 to 0.7 eV under the highest, and with nitrogen can put it further. Its conduction edge passes over up to as many empty levels that are spread over fewer than ten atoms.", "run_times": ["r²SCAN and HSE06 on the channel's crystal (4 atoms): 11 s on 16 vCPUs (Intel Xeon).", "melt, quench and vibrations of the glass with PET-MAD, 6 runs (99 atoms): 1,630 to 2,164 s each on 4 vCPUs (AMD EPYC).", "r²SCAN relaxation of the glass in the DFT code, 6 runs (99 atoms): 138 to 864 s each on 16 vCPUs (AMD EPYC, Intel Xeon).", "levels of the glass in the DFT code, once with HSE06 and twice with dielectric-dependent PBE0, 6 runs (99 atoms): 284 to 482 s each on 16 vCPUs (AMD EPYC, Intel Xeon).", "melt and quench of the insulator on the channel with PET-MAD, 10 runs (285 atoms): 633 to 2,396 s each on 16 vCPUs (AMD EPYC, Intel Xeon).", "r²SCAN relaxation of the stack in the DFT code, 10 runs (375 atoms): 370 to 866 s each on 16 vCPUs (AMD EPYC, Intel Xeon)."]}